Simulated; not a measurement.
{"formula": "Ti5Zn2In", "space_group": "I4/mmm", "property": "orbital make-up of the electronic states", "method": {"name": "r²SCAN, with Löwdin's projections of the states", "program": "our DFT code", "known_error": "In our tests on 61 crystals, our DFT code and VASP agreed within 0.05 eV on a centre and 1 point on a share nine times in ten, but another choice of orbitals often changes a share by 10 to 60% of itself, and typically moves a centre by 0.1 eV, or by 0.3 for an early metal's d and 0.7 for a metal's p."}, "notes": ["Our DFT code projects the states on free atoms' orbitals, made orthogonal by Löwdin's method, and our own script averages over energy, so counts and shares are approximate.", "A shell's centre is the mean energy of the middle 80% of its filled states, over all its element's atoms, and its marks are the means around their 10% and 90% points. Its count includes its share of the bonds, so a formally empty shell has one too.", "In our tests against measurement (in arXiv:1505.05245 and arXiv:2007.11150), r²SCAN put the d states of Zn and Cd 1.6 to 3.2 eV too high.", "Energies are from the Fermi level, and states are counted down to −17 eV. A shell may have gaps between its marks, so its centre is a mean and needn't be a level. Weight in a distant band can pull a mark far out, and the centre too.", "Densities of states are of both spins, and are converged to about 5%, except beside narrow peaks and in dips. Those at the Fermi level are averaged over about 0.1 eV, so beside a steep edge they take in its tail.", "The rest of the states lies in shells that aren't named, such as most elements' outer s, or in no orbital, as between the atoms. Most metals' empty p shells aren't projected on, so their neighbours' counts and shares take in part of that weight.", "These states are calculated without spin–orbit coupling, which would split In 5p.", "The remaining notes are on the crystal's structure and ground state.", "r²SCAN can give a metal moments that are too large, or that the real one lacks, and can choose the wrong order."], "caution": "The crystal's structure or ground state is in some doubt; see the notes after the results.", "values": {"filled_shells": {"Ti 3d": {"electrons_per_atom": 3.0, "centre_eV": -1.28, "lower_mark_eV": -3.6, "upper_mark_eV": -0.3}, "Zn 3d": {"electrons_per_atom": 9.9, "centre_eV": -7.25, "lower_mark_eV": -7.5, "upper_mark_eV": -7.0}, "In 5s": {"electrons_per_atom": 1.2, "centre_eV": -6.38, "lower_mark_eV": -7.7, "upper_mark_eV": -3.8}, "In 5p": {"electrons_per_atom": 2.8, "centre_eV": -2.51, "lower_mark_eV": -4.5, "upper_mark_eV": -1.1}}, "states_at_the_fermi_level_per_eV_per_atom": 0.57, "mean_states_per_eV_per_atom_in_ranges_from_the_fermi_level": {"−1.5 to 0 eV": 1.0, "−0.3 to 0 eV": 0.61, "0 to 0.3 eV": 0.73, "0 to 1.5 eV": 0.88}, "shares_at_the_fermi_level_percent": {"Ti 3d": 83, "In 5p": 5, "the rest": 11}, "states_at_the_fermi_level_per_eV_per_atom_of_its_element": {"Ti 3d": 0.76, "Zn 3d": 0.011, "In 5s": 0.012, "In 5p": 0.23}}, "structure": {"cell": {"a": 4.065, "c": 16.299}, "sites": [["Ti", "2a", 0, 0, 0], ["Ti", "8g", 0, 0.5, 0.1338], ["Zn", "4e", 0, 0, 0.2507], ["In", "2b", 0, 0, 0.5]], "relaxed_in": "r²SCAN", "starting_structure": "a calculated one from the Alexandria database"}, "ground_state": {"method": "r²SCAN", "program": "our DFT code", "energy_above_hull_meV_per_atom": 15, "magnetic_order": "antiferromagnetic", "kind_of_order_is_decided_in_this_method": false}, "notes_on_the_results": {"notes": ["Within 1.5 eV of the Fermi level the density of states, per eV and atom and averaged over about 0.1 eV, is highest (1.44) at −0.60 eV. It stays above half of that from −1.83 to −0.23 eV, which reaches beyond those 1.5 eV. Within 1.5 eV of the Fermi level it is lowest (0.56) at −0.05 eV.", "The remaining notes are on the crystal's structure and ground state.", "The magnetic order is undecided, since the lowest states are too close to rank with confidence."]}, "run_times": {"this_property": ["Our DFT code, r²SCAN single point with density of states (16 atoms, 243 k-points, 1,024-point k-mesh for the density of states, spin-polarised): 41 s on 16 vCPUs (AMD EPYC)."]}}